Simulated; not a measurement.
{"formula": "W2MoSe2S4", "space_group": "P3m1", "property": "refractive index and optical absorption", "method": {"name": "r²SCAN+rVV10 by independent particles, moved to HSE06's gap, without excitons, local fields, phonons or spin–orbit coupling", "program": "dft", "known_error": "In our tests on 54 crystals with direct gaps over 1.2 eV, it missed the refractive index measured below the gap by 3% on average, while Abbe numbers were about a quarter too high, and absorption near the edge was often only half the measured."}, "notes": ["Local fields would lower the index and the absorption most for light polarised perpendicular to its layers. In our tests on four layered semiconductors, that index less the one within the layers was 0.2 to 0.6 too high, so a large birefringence may be half the real one, and a small one many times too small or of the wrong sign. If p, d or f levels of W form a band edge, spin–orbit coupling mixes them, which can brighten a weak or forbidden transition, though not one that parity forbids, and can shrink the spread between polarisations.", "The onsets share the error of HSE06's gap. In our tests on 150 semiconductors to which it gave 1 to 4 eV, HSE06 missed the measured gap by 0.3 eV on average, and was up to about 1 eV too narrow in ionic ones.", "The remaining notes are on the crystal's structure and ground state.", "With spin–orbit coupling a gap in r²SCAN+rVV10 is usually too narrow, so it needn't be nearer the real one than the gap without."], "caution": "Some of these results are doubtful; see the notes after them.", "structure": {"cell": {"a": 3.212, "c": 19.63}, "sites": [["W", "1a", 0, 0, 0], ["W", "1b", "1/3", "2/3", 0.3276], ["Mo", "1a", 0, 0, 0.6541], ["Se", "1a", 0, 0, 0.2411], ["Se", "1a", 0, 0, 0.4141], ["S", "1b", "1/3", "2/3", 0.0789], ["S", "1b", "1/3", "2/3", 0.5755], ["S", "1b", "1/3", "2/3", 0.7327], ["S", "1b", "1/3", "2/3", 0.9211]], "relaxed_in": "r²SCAN+rVV10", "starting_structure": "a calculated one from the Alexandria database"}, "values": {"refractive_index_at_long_wavelengths": 3.39, "electronic_permittivity": 11.5, "refractive_index_at_589_nm": 4.18, "refractive_index_at_589_nm_by_polarisation": {"across c": 4.62, "along c": 3.12}, "birefringence_at_long_wavelengths": 0.75, "birefringence_at_589_nm": 1.507, "abbe_number": null, "onset_of_direct_absorption_at_1_per_μm_eV": 1.91, "onset_above_band_gap_eV": 0.9, "onset_of_direct_absorption_at_10_per_μm_eV": 2.16, "direct_absorption_at_589_nm_per_μm": 8.7, "efficiency_of_an_ideal_solar_cell_0.5_μm_thick_by_direct_absorption_percent": 11.8}, "ground_state": {"method": "r²SCAN+rVV10", "program": "dft", "energy_above_hull_meV_per_atom": 41, "magnetic_order": "none"}, "notes_on_the_results": {"notes": ["Every transition is moved up by 0.25 eV, which makes the least direct gap 1.01 eV, as in HSE06. That is also its band gap.", "The transition across r²SCAN+rVV10's least direct gap, at H, is forbidden or nearly so: its Kane energy 2|p|²/m is under 0.01 eV. The first transition at that point whose mean Kane energy is 1 eV or more lies 0.92 eV higher.", "Direct absorption that is under 1 per μm, but can still matter in a thick piece, begins at the least direct gap of 1.01 eV.", "Some polarisation reaches 1 per μm at 1.91 eV, and at 2.41 eV all of them do, a spread of 0.50 eV. By axis, it is first reached at 1.91 eV across c and 2.41 eV along c.", "Up to 8 eV, the mean ε₂, smoothed by 0.1 eV, has peaks of 17 at 3.2 eV and 13 at 6.1 eV.", "Light of 589 nm lies above the direct gap, so the index there is the real part of a complex one, which we haven't tested and which can change fast with the wavelength. The mean index rises by 0.2322 from 656 to 486 nm, for an Abbe number of 13.7, which doesn't count, since the crystal absorbs at or near those wavelengths.", "Sunlight (AM1.5G) offers 47.5 mA/cm² above the band gap of 1.01 eV, of which a film 500 nm thick on a mirror, with no reflection at its front, absorbs 18.4. With only the radiative loss of a perfect absorber with that gap, a film's efficiency would be 11.8%.", "Spin–orbit coupling, which is left out, narrows the least direct gap by 0.28 eV, and may move the onsets by as much. The absorption at 589 nm could then be much stronger.", "The remaining notes are on the crystal's structure and ground state.", "Another structure of this formula, one from the Materials Project in space group P-6m2, lies 6 meV per atom below the crystal.", "At its size, the gap in r²SCAN+rVV10 is typically 20 to 40% too narrow, by our tests, and can be under half the real one."]}, "run_times": {"this_property": ["HSE06 single point with band energies (9 atoms, 144 k-points, bands at 3 k-points): 1.8 min on 16 vCPUs (Intel Xeon).", "HSE06 single point (9 atoms, 144 k-points): 42 s on 16 vCPUs (Intel Xeon).", "r²SCAN+rVV10 single point with independent-particle optics (9 atoms, 225 k-points, 99 bands, k·p interpolation between the k-points): 2.4 min on 4 vCPUs (Intel Xeon).", "r²SCAN+rVV10 single point with independent-particle optics (9 atoms, 225 k-points, 1 k-point for the optics, 29 empty bands): 1.9 min on 4 vCPUs (Intel Xeon).", "Together these used 56 vCPU-minutes."]}}